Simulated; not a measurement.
{"formula": "CsRbV2O6", "space_group": "C2/c", "property": "relaxed structure and formation energy", "method": {"name": "r²SCAN", "program": "dft", "known_error": "On oxides and halides in our tests, it missed measured formation enthalpies by 0.07 eV per atom and volumes by 1% on average. Its competing phases and elements may have used any of our builds. Put on one zero, their energies agreed within 0.13 meV per atom in nine of ten, but about one magnetic run in fifty ended in another state."}, "notes": ["A learned potential took the relaxation's first steps, and DFT finished it. No distortion of lower symmetry was looked for, except any that an order of spins or orbitals brings, so the crystal may be unstable against one.", "The hull is built from a list of measured and predicted phases of these elements, in the same method. Most of those were relaxed by a learned potential and then loosely by DFT, which in a few left the potential's cell as it was.", "In our tests the cohesive energies of 22 transition metals missed by 0.4 eV per atom on average, and a compound carries its elements' errors in proportion.", "A label such as O1 counts that element's sites, in the structure's order.", "The formation energy is relative to bcc Cs, bcc Rb, bcc V and O₂ molecules.", "Our list of phases has no other structure of this formula, so none was compared.", "In a chromate or an alkali metal's vanadate, the gap in r²SCAN can be too wide, as four were by 15 to 23% in our tests."], "values": {"formation_energy_eV_per_atom": -2.531, "energy_above_hull_meV_per_atom": 18, "cohesive_energy_eV_per_atom": 5.31, "band_gap_eV": 3.29, "gap_is_direct": false, "least_direct_gap_eV": 3.37, "density_g_per_cm3": 3.51, "volume_Å3_per_atom": 19.69, "magnetic_order": "none", "dimensions_of_bonding": 3, "is_polar": false, "nearest_neighbours_Å": {"V–O": 1.63, "Cs–O": 3.0, "Rb–O": 3.0}, "neighbours": {"Cs": "8 O (2 at 3.00, 4 at 3.15 and 2 at 3.27 Å) [CsO₈ cube; 2 more O at 3.91 Å]", "Rb": "8 O at 3.00 to 3.39 Å [2 more O at 3.71 Å]", "V": "4 O (1 at 1.63, 1 at 1.65 and 2 at 1.80 Å) [VO₄ tetrahedron, uneven bonds]", "O1": "1 V at 1.63 Å, 1 Cs at 3.00 Å and 2 Rb at 3.01 and 3.39 Å", "O2": "1 V at 1.65 Å, 1 Rb at 3.09 Å and 3 Cs (2 at 3.15 and 1 at 3.27 Å)", "O3": "2 V at 1.80 Å (142° apart) and 1 Rb at 3.00 Å"}, "shortest_distances_of_other_pairs_Å": {"V–V": 3.4, "Cs–Rb": 3.81, "Rb–V": 3.88, "Cs–Cs": 3.95, "Cs–V": 3.97}, "lowest_mixture_of_other_formulas": [{"formula": "CsVO3", "space_group": "Pbcm", "share_of_atoms": 0.5, "formation_energy_eV_per_atom": -2.556, "structure_is_from": "the Materials Project"}, {"formula": "RbVO3", "space_group": "Pbcm", "share_of_atoms": 0.5, "formation_energy_eV_per_atom": -2.543, "structure_is_from": "the Materials Project"}], "energy_above_that_mixture_meV_per_atom": 18}, "structure": {"cell": {"a": 11.248, "b": 12.534, "c": 5.588, "beta": 90.77}, "sites": [["Cs", "4e", 0, 0.1115, 0.25], ["Rb", "4e", 0, 0.682, 0.25], ["V", "8f", 0.217, 0.4224, 0.2703], ["O", "8f", 0.1382, 0.3156, 0.2154], ["O", "8f", 0.1402, 0.1057, 0.742], ["O", "8f", 0.1783, 0.4736, 0.5602]], "relaxed_in": "r²SCAN", "before_relaxation": {"source": "a calculated one from the Alexandria database", "space_group": "C2/c", "cell": {"a": 11.496, "b": 12.707, "c": 5.723, "beta": 91.78}, "sites": [["Cs", "4e", 0, 0.1126, 0.25], ["Rb", "4e", 0, 0.6804, 0.25], ["V", "8f", 0.2164, 0.4229, 0.2673], ["O", "8f", 0.1376, 0.3151, 0.21], ["O", "8f", 0.1408, 0.1048, 0.7388], ["O", "8f", 0.1775, 0.4742, 0.5542]]}}, "notes_on_the_results": {"notes": ["Through its 4 O, V shares corners with 2 V (V–O–V 142°). That count leaves out Cs and Rb.", "No moments survive from a start with parallel spins.", "The band gap is indirect, from the zone-boundary point k = (0, 1, 0) to Γ. The least direct gap lies at a point near k = (0.5, 0, 0). Here k is in the reciprocal axes of the conventional cell."]}, "run_times": {"relaxation_and_ground_state": ["The learned potential PET-OMat, first guess at the structure, which DFT may not use (20 atoms): 10 s on 4 vCPUs (AMD EPYC).", "r²SCAN single point (20 atoms, 24 k-points, spin-polarised): 32 s on 4 vCPUs (Intel Xeon).", "r²SCAN single point (20 atoms, 120 k-points): 13 s on 16 vCPUs (Intel Xeon).", "r²SCAN relaxation (20 atoms, 24 k-points, 8 steps): 11 s on 16 vCPUs (Intel Xeon).", "r²SCAN single point with band energies, 2 runs (20 atoms, 24 k-points): 4 s (bands at 30 k-points) and 12 s (bands at 44 k-points) on 16 vCPUs.", "Together these used 13 vCPU-minutes."]}}